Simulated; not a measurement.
{"formula": "NaCaBe2(BO3)2F", "space_group": "Cc", "property": "Pockels effect", "method": {"name": "r²SCAN perturbation theory for χ⁽²⁾, the Raman tensors, the Born charges and the vibrations at Γ, in a clamped cell at 0 K and at low optical frequency", "program": "The DFT code, with our own scripts for combining those by Veithen, Gonze and Ghosez's formula", "known_error": "In our tests on ten bulk crystals with gaps over 1.5 eV in r²SCAN, a main entry was typically 16% from the measured one and 0.6 to 1.3 times it, but three or four times off against films of AlN and GaN, and other entries were rougher."}, "notes": ["r is in Voigt's notation, with x, y and z along a, b and c. Symmetry gives the entries that aren't listed, and all change sign in the inverted crystal.", "Each largest value is over all polarisations of the light and directions of the field. The field's sense, which isn't given, is the one that makes r positive, and its parts' signs follow that.", "A field E changes the refractive index n by −n³rE/2.", "The electrons' and the ions' parts are given for the six largest entries only.", "The remaining notes are on the crystal's structure and ground state.", "The gap in r²SCAN is typically 20 to 30% too narrow, by our tests."], "structure": {"cell": {"a": 4.625, "b": 8.007, "c": 14.153, "beta": 89.69}, "sites": [["Na", "4a", 0, 0.005, 0], ["Ca", "4a", 0.0119, 0.01, 0.2511], ["Be", "4a", 0.0072, 0.3189, 0.1135], ["Be", "4a", 0.0354, 0.3399, 0.8892], ["B", "4a", 0.0266, 0.3188, 0.3625], ["B", "4a", 0.4896, 0.1529, 0.1399], ["O", "4a", 0.1464, 0.4749, 0.3672], ["O", "4a", 0.1956, 0.1797, 0.3771], ["O", "4a", 0.2407, 0.2035, 0.8386], ["O", "4a", 0.2811, 0.3303, 0.6271], ["O", "4a", 0.3101, 0.2829, 0.1664], ["O", "4a", 0.3665, -0.0032, 0.1314], ["F", "4a", 0.1085, 0.3078, 0.0018]], "relaxed_in": "r²SCAN", "starting_structure": "a measured one from the Crystallography Open Database"}, "values": {"largest_r_pm_per_V": 1.14, "largest_n3r_pm_per_V": 4.74, "largest_n3r_over_the_permittivity_along_the_field_pm_per_V": 0.6, "of_the_largest_r": {"light_polarised": "at θ = 61° from z and φ = 180° from x", "field": "at θ = 49° from z and φ = 180° from x", "electrons_part_pm_per_V": 0.4, "ions_part_pm_per_V": 0.74, "clamped_permittivity_along_the_field": 8.02, "vibrations_that_give_most": [{"frequency_cm-1": 116, "part_pm_per_V": 0.62, "kinetic_energy": "53% on O and 25% on Na"}, {"frequency_cm-1": 66, "part_pm_per_V": 0.21, "kinetic_energy": "60% on O, 22% on Ca and 10% on B"}]}, "of_the_largest_n3r_over_the_permittivity": {"light_polarised": "at θ = 64° from z and φ = 180° from x", "field": "at θ = 59° from z and φ = 180° from x", "refractive_index": 1.608, "r_pm_per_V": 1.12, "electrons_part_pm_per_V": 0.39, "ions_part_pm_per_V": 0.73, "clamped_permittivity_along_the_field": 7.81, "vibrations_that_give_most": [{"frequency_cm-1": 116, "part_pm_per_V": 0.52, "kinetic_energy": "53% on O and 25% on Na"}, {"frequency_cm-1": 66, "part_pm_per_V": 0.2, "kinetic_energy": "60% on O, 22% on Ca and 10% on B"}]}, "r_pm_per_V": {"r42": -0.73, "r13": 0.61, "r11": -0.61, "r23": -0.58, "r62": -0.49, "r51": 0.41, "r53": -0.31, "r21": 0.23, "r31": -0.2, "r33": 0.1}, "electrons_parts_pm_per_V": {"r42": -0.17, "r13": 0.14, "r11": -0.22, "r23": -0.15, "r62": -0.09, "r51": 0.16}, "ions_parts_pm_per_V": {"r42": -0.56, "r13": 0.47, "r11": -0.39, "r23": -0.43, "r62": -0.41, "r51": 0.26}, "refractive_indices_for_light_polarised": {"at θ = 1° from z and φ = 0° from x": 1.547, "at θ = 89° from z and φ = 180° from x": 1.622, "along b": 1.625}}, "ground_state": {"method": "r²SCAN", "program": "dft", "energy_above_hull_meV_per_atom": 13, "magnetic_order": "none"}, "notes_on_the_results": {"notes": ["The electrons' response keeps r²SCAN's own gap, which is about 5.8 eV on its k-mesh, though a mesh can miss the band edges. The cell is clamped, as above its acoustic resonances, so the part that a piezoelectric strain adds is left out.", "The product n³r is largest for about the same light and field as r."]}, "run_times": {"this_property": ["r²SCAN DFPT Raman tensors and χ⁽²⁾ with their ground state (26 atoms, 12 k-points, 81-point k-mesh for the density and further k-points of its own for the field's response): 68 s on 16 vCPUs (AMD EPYC).", "r²SCAN DFPT Γ-point phonons, permittivity and Born charges with their ground state (26 atoms, 42 k-points, further k-points of its own for the field's response): 88 s on 16 vCPUs (AMD EPYC).", "Together these used 42 vCPU-minutes."]}}